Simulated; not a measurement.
{"formula": "Rh4Pt3Sn", "space_group": "C2/m", "property": "Bader charges", "method": {"name": "r²SCAN, with Bader's analysis of the density", "program": "our DFT code", "known_error": "In our tests on over 100 crystals, our DFT code's and VASP's mean charges of an element differed by 0.01 e in the median, and by about 0.3 e at most, in perchlorates, where our DFT code's match a calculation with all the electrons."}, "notes": ["Sites are numbered by element in the order of the structure's list, and are given only where an element's atoms differ by 0.05 e or more.", "A Bader charge is not an oxidation state: in a salt it's usually smaller, and in an alloy it also counts how the atoms share the space.", "Our own script averages the atoms' charges, and gives any maximum of the density on a bond between two like atoms of a non-metal or metalloid to those atoms.", "Electrons between the atoms, as in an electride, count as an atom's unless the density has a maximum there.", "The values leave out spin–orbit coupling."], "structure": {"cell": {"a": 8.666, "b": 3.947, "c": 7.884, "beta": 117.18}, "sites": [["Rh", "4i", 0.2489, 0, 0.3721], ["Rh", "4i", 0.2502, 0, 0.876], ["Pt", "2a", 0, 0, 0], ["Pt", "4i", 0.4999, 0, 0.7542], ["Sn", "2c", 0, 0, 0.5]], "relaxed_in": "r²SCAN", "starting_structure": "a calculated one from the Alexandria database"}, "values": {"mean_charges_e": {"Rh": -0.01, "Pt": -0.32, "Sn": 1.01}, "charges_of_unlike_sites_e": {"Rh1": -0.1, "Rh2": 0.08, "Pt1": -0.21, "Pt2": -0.37}, "mean_basin_volumes_Å3": {"Rh": 14.3, "Pt": 16.3, "Sn": 13.7}}, "ground_state": {"method": "r²SCAN", "program": "our DFT code", "energy_above_hull_meV_per_atom": 69, "magnetic_order": "none"}, "run_times": {"this_property": ["Our DFT code, r²SCAN single point with Bader charges (8 atoms, 810 k-points): 21 s on 16 vCPUs (Intel Xeon)."]}}